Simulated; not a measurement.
{"title": "Solution and diffusion of O in amorphous Ru₇₀Ta₃₀", "host": "amorphous Ru₇₀Ta₃₀", "guest": "O", "method": "Plane-wave PAW DFT in VASP 6.6.1, as means over periodic cells of 100 to 120 atoms that learned potentials quenched. The learned potential PET-MAD-S 1.6 mapped the guest's sites and hops. r²SCAN chose among them, and relaxed the lowest site and the highest saddle. PBEsol and RPBE are single points on those structures, scaled to their own volumes of the host, and may themselves prefer others. The searches, relaxations and vibrations used 400 eV, the k-point (¼, ¼, ¼), Gaussian smearing of 0.15 eV and, for most elements, cheaper PAW files. The final single points used 500 eV, a shifted 2×2×2 mesh and smearing of 0.1 eV, extrapolated to none, with the files O_GW_new, Ru_pv, Ta_pv. Atoms were moved without spin. r²SCAN's final run was repeated from starting moments for the glass alone, and for another structure if that or a rough test of its own gained over 0.01 eV. The lower counts, and the other methods have no spin. r²SCAN favours moments, so a few μB in a cell needn't mean that the real glass is magnetic. The potential's own forces on the glass alone were subtracted from it, and we added weak springs against the glass's rearrangements, which it puts too low. Sites and tops were ranked by DFT's single points, less the potential's estimate of their further relaxation, and it also chose the steps of DFT's relaxations. The highest saddle was converged on DFT's forces, has a negative curvature along its mode, and was relaxed to both sides. The energies of the other sites and tops are r²SCAN's single points at structures that the potential relaxed, and so are too high, and can lie over the converged saddle. The chain's neighbours and jumps are all the potential's, and its sample of places is spread evenly over the potential's ranking.", "lab_check": "This sort of case hasn't been checked against measurements. For H in metallic glasses, the same calculation mostly gave barriers that were too high, by 30 to 80%, and too low a D.", "known_errors": "Six cells with H, O or F were repeated in r²SCAN in four ways: on a 3×3×3 mesh, at 600 eV with more exact PAW files, relaxed on the final settings, and in a second program (our DFT code). The activation energy of diffusion moved by at most 0.08 eV or 6%, and the solution energy by at most 0.03 eV or 14% for H, and 0.11 eV or 3% for O and F. The search can err by more. A harder map, from another seed, changed neither energy in three cells with H. In six with O or F it left the solution energy alone, and changed the activation energy by −7 to +3%, or once by −13% through a fall of the glass's own. In three with Cl it moved the solution energy by −0.9 to +0.2 eV (up to 70%), and the activation energy by −8 to +39%. Relaxing four more sites in DFT gave a lower total energy in 2 of 12 cells with O or F, by 8 and 24% of the activation energy, perhaps through falls of the glass's own. No other guest had these tests. They came before a further search, with the guest in each host atom's place, which a cell names if it had it. Between the cells of one glass, the activation energy of diffusion has a standard deviation of about 15%. The solution energy's is 0.06 eV for H in alloys and 0.2 eV in nitrides and carbides (of a typical 0.4 eV), 0.2 to 0.3 eV for N, O and F (about 10%), 0.3 to 0.4 eV for B, C and Cl (35 to 50%), and 0.2, 0.45 and 0.7 eV for He, S and Ar (about 20%). Br's is 0.7 eV, as large as its typical value. A smaller difference between two hosts may be chance.", "the_host": {"cells": "3 periodic cells with no surface, chosen from four or five for a low energy and no strong Bragg peak, though so small a cell can be partly ordered or demixed. Learned potentials quenched them from the melt (NEP89, under 1 GPa, at about 100 K/ps; PET-MAD-S 1.6 at about 60 K/ps). The learned PET-MAD-S 1.6 annealed each briefly and kept whichever of 460 or more local disturbances, swaps of unlike atoms among them, lowered it, and r²SCAN relaxed it to about zero stress, in our DFT code, which also gave its density and modulus. Such a glass can still settle further, and a deposited film can be more porous, less pure or crystalline.", "atoms_in_a_cell": {"Ru": 70, "Ta": 30}, "density_g_cm3": 13.65, "rough_bulk_modulus_GPa": 280.0}, "definitions": "The guest is one added, neutral atom in a cell of fixed size. No atom is taken out, so a slow reaction with the film could end lower. Its solution energy is that of the lowest site found, over the glass and one atom's share of triplet O₂ gas, in the same method. The activation energy of permeation is that of the highest saddle on the lowest chain of hops found that repeats without end, in whichever direction is easiest, from the same zero, and can be negative. That of diffusion is the difference of the two. Both are for a dilute guest that has found the lowest site, with no pores, surfaces or other guests, and none of the three includes vibrations. A chain restores the glass once in each period, so any easier way that leaves it changed, as by trading places with its atoms, is missed. Sites at which the potential shows that the glass has had a fall of its own aren't used. Where DFT still finds that the glass's moves at the site or the saddle lower it without the guest, that energy counts from the lower glass. The guest's own damage can hide such a fall, and none is taken out of the total energies of the chain and the other places. Vibrations are the guest's own, harmonic, with the host held, and at the saddle the two highest count. All three can be real there, since the unstable mode also moves the host. A zero-point term is to be added to its energy. D can be off by several orders of magnitude, and by most when cold. It's the chain's mean squared jump times the quantum harmonic rate from the lowest site over the highest saddle, with no tunnelling, no other sites filled and no other saddles. Its mean over the cells is geometric. A partial volume comes from the rise in pressure and the host's rough bulk modulus, and so does the estimated change at a relaxed volume, which isn't included in any value. Neighbours are at most 15% farther than the nearest atom, or 28% once each distance is divided by the sum of the two covalent radii. atoms_near gives the x, y and z from the guest, in Å, of the atoms within 3.4 Å. Charges are Bader's.", "means_over_the_cells": {"solution_energy_eV": {"r²SCAN": -2.82, "PBEsol": -2.77, "RPBE": -2.17}, "activation_energy_of_permeation_eV": {"r²SCAN": -0.79, "PBEsol": -0.8, "RPBE": -0.33}, "activation_energy_of_diffusion_eV": {"r²SCAN": 2.03, "PBEsol": 1.97, "RPBE": 1.85}, "zero-point_terms_eV": {"r²SCAN": {"solution_energy": 0.02, "activation_energy_of_permeation": 0.01, "activation_energy_of_diffusion": -0.01}}, "log10_of_D_in_m²_per_s": {"25 °C": {"r²SCAN": -41.1, "PBEsol": -40.1, "RPBE": -38.0, "spread": 3.1}, "100 °C": {"r²SCAN": -34.2, "PBEsol": -33.4, "RPBE": -31.8, "spread": 2.4}, "400 °C": {"r²SCAN": -22.0, "PBEsol": -21.5, "RPBE": -20.6, "spread": 1.4}}, "log10_of_the_ideal_gas's_pressure_in_bar_that_half_fills_the_lowest_site": {"25 °C": {"r²SCAN": -85.9, "PBEsol": -84.2, "RPBE": -64.1, "spread": 21.8}, "100 °C": {"r²SCAN": -66.8, "PBEsol": -65.4, "RPBE": -49.4, "spread": 17.4}, "400 °C": {"r²SCAN": -33.1, "PBEsol": -32.3, "RPBE": -23.4, "spread": 9.7}}}, "methods_agree_on_the_sign_of": {"solution_energy": true, "activation_energy_of_permeation": true}, "methods'_spread_as_a_%_of_the_activation_energy_of_diffusion": 9, "by_cell": {"cell 1": {"search": "On the potential, 220 starts, 100 shakes of the lower sites and 373 rough paths gave sites at 171 places over 1 Å apart, and 63 saddles. No saddles were found to join 16 of the paths that were refined, which count by their highest points. In its further search for the lowest site, 500 starts had the guest in a host atom's place, and that atom in a hole beside it.", "solution_energy_eV": {"r²SCAN": -2.62, "PBEsol": -2.51, "RPBE": -2.0}, "activation_energy_of_permeation_eV": {"r²SCAN": -0.74, "PBEsol": -0.75, "RPBE": -0.33}, "activation_energy_of_diffusion_eV": {"r²SCAN": 1.88, "PBEsol": 1.76, "RPBE": 1.66}, "r²SCAN": {"lowest_site": {"neighbours_Å": "Ta 2.02, Ta 2.07, Ta 2.09, Ru 2.27", "charge_e": -1.23, "cell's_moment_μB": {"with_the_guest": 0.0, "glass_alone": 0.0}, "wavenumbers_per_cm": "179, 474, 541", "partial_volume_Å³": 6.2, "estimated_change_at_a_relaxed_volume_eV": -0.07, "host's_largest_move_Å": "Ru 3.18", "without_the_guest": "the glass relaxes to another state, at -0.03 eV on the searches' settings", "atoms_near": "Ta 1.23 -0.76 -1.42; Ta -0.49 -1.24 1.58; Ta -0.84 1.71 -0.86; Ru -1.70 -1.11 -1.01; Ru 0.96 1.06 1.89; Ru 2.20 2.03 -0.17; Ru -1.85 1.23 2.06; Ru -0.03 -3.09 -0.47; Ru 3.11 -0.37 0.75; Ru 1.44 1.46 -2.60; Ru -3.22 0.98 -0.09"}, "highest_saddle": {"neighbours_Å": "Ta 1.96, Ta 1.97, Ru 2.12", "charge_e": -1.21, "cell's_moment_μB": {"with_the_guest": 0.0, "glass_alone": 0.0}, "wavenumbers_per_cm": "165i, 306, 725", "partial_volume_Å³": 8.9, "estimated_change_at_a_relaxed_volume_eV": -0.11, "host's_largest_move_Å": "Ta 0.45", "without_the_guest": "the glass relaxes back", "atoms_near": "Ta -0.91 1.71 -0.31; Ta 0.52 -1.88 -0.26; Ru 1.67 1.13 0.66; Ru -0.94 -0.26 2.04; Ta 1.09 0.02 -2.45; Ru -1.87 -0.80 -1.78; Ru 1.60 -1.69 2.24; Ru 3.12 -0.99 0.07; Ta -2.70 -1.68 0.94"}, "total_energies_over_the_lowest_site's_on_the_searches'_settings_eV": {"an_even_sample_of_the_places": [["1 Ru, 3 Ta", 1.04], ["3 Ru, 2 Ta", 1.35], ["2 Ru, 2 Ta", 1.56], ["3 Ru, 2 Ta", 1.75], ["3 Ru, 2 Ta", 1.77], ["3 Ru, 2 Ta", 1.68], ["2 Ru, 2 Ta", 2.06], ["4 Ru, 1 Ta", 2.48], ["3 Ru, 1 Ta", 2.83], ["3 Ru, 1 Ta", 2.82]], "one_period_of_the_chain": [{"from": "2 Ru, 2 Ta", "site_eV": 2.06, "jump_Å": 1.3, "through": "1 Ru, 2 Ta", "converged_saddle_eV": 1.89}, {"from": "1 Ru, 3 Ta", "site_eV": 1.32, "jump_Å": 1.2, "through": "1 Ru, 3 Ta", "top_eV": 1.3}, {"from": "1 Ru, 3 Ta", "site_eV": 0.96, "jump_Å": 1.6, "through": "2 Ru, 2 Ta", "top_eV": 1.78}, {"from": "2 Ru, 3 Ta", "site_eV": 1.68, "jump_Å": 1.7, "through": "3 Ru, 2 Ta", "top_eV": 1.81}, {"from": "2 Ru, 2 Ta", "site_eV": 1.17, "jump_Å": 1.5, "through": "1 Ru, 2 Ta", "top_eV": 1.72}, {"from": "2 Ru, 2 Ta", "site_eV": 1.33, "jump_Å": 1.4, "through": "2 Ru, 2 Ta", "top_eV": 1.65}, {"from": "3 Ru, 2 Ta", "site_eV": 1.39, "jump_Å": 1.8, "through": "2 Ru, 2 Ta", "top_eV": 1.9}, {"from": "2 Ru, 2 Ta", "site_eV": 1.17, "jump_Å": 2.0, "through": "1 Ru, 2 Ta", "rough_path's_top_eV": 1.67}, {"from": "3 Ru, 2 Ta", "site_eV": 1.35, "jump_Å": 1.6, "through": "1 Ru, 2 Ta", "top_eV": 1.69}, {"from": "2 Ru, 3 Ta", "site_eV": 0.78, "jump_Å": 1.6, "through": "1 Ru, 2 Ta", "top_eV": 1.18}, {"from": "1 Ru, 3 Ta", "site_eV": 0.58, "jump_Å": 1.5, "through": "1 Ru, 2 Ta", "top_eV": 1.43}, {"from": "1 Ru, 3 Ta", "site_eV": 1.24, "jump_Å": 1.7, "through": "1 Ru, 3 Ta", "rough_path's_top_eV": 1.3}, {"from": "3 Ru, 3 Ta", "site_eV": 0.79, "jump_Å": 2.1, "through": "2 Ru, 3 Ta", "top_eV": 1.61}, {"from": "3 Ru, 2 Ta", "site_eV": 1.29, "jump_Å": 1.5, "through": "3 Ru, 1 Ta", "top_eV": 1.92}, {"from": "3 Ru, 1 Ta", "site_eV": 2.06, "jump_Å": 1.2, "through": "2 Ru, 1 Ta", "converged_saddle_eV": 1.89}, {"from": "4 Ru, 1 Ta", "site_eV": 1.4, "jump_Å": 0.3, "through": "3 Ru, 1 Ta", "top_eV": 1.63}, {"from": "3 Ru, 1 Ta", "site_eV": 1.79, "jump_Å": 1.8, "through": "2 Ru, 1 Ta", "rough_path's_top_eV": 1.75}, {"from": "3 Ru, 3 Ta", "site_eV": 1.4, "jump_Å": 1.8, "through": "2 Ru, 2 Ta", "top_eV": 2.24}, {"from": "2 Ru, 2 Ta", "site_eV": 2.04, "jump_Å": 1.6, "through": "1 Ru, 2 Ta", "top_eV": 2.12}, {"from": "1 Ru, 3 Ta", "site_eV": 1.53, "jump_Å": 2.2, "through": "1 Ru, 2 Ta", "rough_path's_top_eV": 1.24}, {"from": "3 Ru, 2 Ta", "site_eV": 1.05, "jump_Å": 1.4, "through": "1 Ru, 2 Ta", "top_eV": 1.17}, {"from": "1 Ru, 3 Ta", "site_eV": 0.66, "jump_Å": 0.8, "through": "3 Ta", "top_eV": 0.67}, {"from": "1 Ru, 3 Ta", "site_eV": 0.49, "jump_Å": 0.9, "saddle": "none on the potential"}, {"from": "1 Ru, 3 Ta", "site_eV": 1.08, "jump_Å": 2.0, "through": "1 Ru, 2 Ta", "rough_path's_top_eV": 1.61}, {"from": "1 Ru, 3 Ta", "site_eV": 1.09, "jump_Å": 1.0, "through": "1 Ru, 3 Ta", "top_eV": 1.3}, {"from": "1 Ru, 3 Ta", "site_eV": 1.28, "jump_Å": 2.5, "through": "1 Ru, 2 Ta", "rough_path's_top_eV": 1.9}, {"from": "3 Ru, 3 Ta", "site_eV": 1.03, "jump_Å": 1.1, "saddle": "none in DFT"}]}}}, "cell 2": {"search": "On the potential, 220 starts, 100 shakes of the lower sites and 615 rough paths gave sites at 173 places over 1 Å apart, and 45 saddles. No saddles were found to join 11 of the paths that were refined, which count by their highest points. In its further search for the lowest site, 500 starts had the guest in a host atom's place, and that atom in a hole beside it.", "solution_energy_eV": {"r²SCAN": -2.84, "PBEsol": -2.86, "RPBE": -2.21}, "activation_energy_of_permeation_eV": {"r²SCAN": -0.66, "PBEsol": -0.72, "RPBE": -0.16}, "activation_energy_of_diffusion_eV": {"r²SCAN": 2.18, "PBEsol": 2.14, "RPBE": 2.05}, "r²SCAN": {"lowest_site": {"neighbours_Å": "Ta 2.10, Ta 2.16, Ta 2.16, Ta 2.18, Ru 2.28", "charge_e": -1.27, "cell's_moment_μB": {"with_the_guest": 0.0, "glass_alone": 0.0}, "wavenumbers_per_cm": "356, 420, 475", "partial_volume_Å³": 5.3, "estimated_change_at_a_relaxed_volume_eV": -0.06, "host's_largest_move_Å": "Ru 1.70", "without_the_guest": "the glass relaxes to another state, at +0.21 eV on the searches' settings", "atoms_near": "Ta 0.21 -1.66 -1.27; Ta -0.83 -0.76 1.85; Ta 0.78 1.81 -0.90; Ta -2.10 0.18 -0.53; Ru 0.90 1.13 1.77; Ru -1.33 2.35 1.14; Ru -0.80 0.57 -2.89; Ru 1.84 -0.01 -2.47; Ru -1.92 -2.50 0.00; Ru 2.68 -1.69 -0.48; Ru 0.78 -3.08 0.88"}, "highest_saddle": {"neighbours_Å": "Ru 1.99, Ru 2.03, Ru 2.04, Ta 2.16, Ta 2.65", "charge_e": -1.08, "cell's_moment_μB": {"with_the_guest": 0.0, "glass_alone": 0.0}, "wavenumbers_per_cm": "113i, 491, 591", "partial_volume_Å³": 7.5, "estimated_change_at_a_relaxed_volume_eV": -0.09, "host's_largest_move_Å": "Ru 0.38", "without_the_guest": "the glass relaxes back", "atoms_near": "Ru 1.17 -1.59 0.24; Ru 0.27 1.78 -0.93; Ru -1.50 0.34 1.33; Ta 0.20 -0.62 -2.06; Ru -1.62 -1.87 -0.35; Ta 1.26 0.81 2.19; Ru 2.80 0.59 -0.08; Ru -0.45 -2.09 2.11; Ta -2.51 0.74 -1.52; Ru -0.37 2.78 1.74"}, "total_energies_over_the_lowest_site's_on_the_searches'_settings_eV": {"an_even_sample_of_the_places": [["2 Ru, 3 Ta", 0.83], ["3 Ru, 2 Ta", 1.72], ["3 Ru, 2 Ta", 1.92], ["2 Ru, 2 Ta", 1.63], ["2 Ru, 3 Ta", 1.94], ["3 Ru, 2 Ta", 2.33], ["4 Ru, 1 Ta", 2.41], ["2 Ru, 2 Ta", 2.24], ["4 Ru, 1 Ta", 2.73], ["3 Ru, 1 Ta", 2.91]], "one_period_of_the_chain": [{"from": "3 Ru, 2 Ta", "site_eV": 1.38, "jump_Å": 2.1, "through": "3 Ru, 2 Ta", "converged_saddle_eV": 2.19}, {"from": "3 Ru, 1 Ta", "site_eV": 1.92, "jump_Å": 1.8, "through": "2 Ru, 1 Ta", "top_eV": 2.27}, {"from": "2 Ru, 2 Ta", "site_eV": 1.14, "jump_Å": 1.5, "through": "1 Ru, 2 Ta", "top_eV": 1.37}, {"from": "1 Ru, 3 Ta", "site_eV": 1.13, "jump_Å": 1.3, "through": "2 Ru, 2 Ta", "top_eV": 1.86}, {"from": "3 Ru, 2 Ta", "site_eV": 1.92, "jump_Å": 2.2, "through": "3 Ru, 1 Ta", "rough_path's_top_eV": 2.05}, {"from": "2 Ru, 3 Ta", "site_eV": 1.23, "jump_Å": 1.0, "through": "1 Ru, 3 Ta", "top_eV": 1.44}, {"from": "2 Ru, 2 Ta", "site_eV": 1.41, "jump_Å": 1.7, "through": "2 Ru, 2 Ta", "top_eV": 1.71}, {"from": "2 Ru, 3 Ta", "site_eV": 0.84, "jump_Å": 1.9, "through": "2 Ru, 3 Ta", "top_eV": 1.87}, {"from": "2 Ru, 2 Ta", "site_eV": 1.63, "jump_Å": 1.4, "through": "2 Ru, 2 Ta", "top_eV": 1.87}, {"from": "3 Ru, 3 Ta", "site_eV": 1.9, "jump_Å": 2.0, "through": "2 Ru, 2 Ta", "rough_path's_top_eV": 2.15}, {"from": "3 Ru, 2 Ta", "site_eV": 2.04, "jump_Å": 1.7, "through": "3 Ru, 2 Ta", "top_eV": 2.09}, {"from": "3 Ru, 2 Ta", "site_eV": 1.08, "jump_Å": 1.7, "through": "1 Ru, 2 Ta", "top_eV": 1.5}]}}}, "cell 3": {"search": "On the potential, 220 starts, 100 shakes of the lower sites and 442 rough paths gave sites at 169 places over 1 Å apart, and 50 saddles. No saddles were found to join 9 of the paths that were refined, which count by their highest points. In its further search for the lowest site, 500 starts had the guest in a host atom's place, and that atom in a hole beside it.", "solution_energy_eV": {"r²SCAN": -2.99, "PBEsol": -2.94, "RPBE": -2.31}, "activation_energy_of_permeation_eV": {"r²SCAN": -0.97, "PBEsol": -0.95, "RPBE": -0.49}, "activation_energy_of_diffusion_eV": {"r²SCAN": 2.02, "PBEsol": 1.99, "RPBE": 1.82}, "r²SCAN": {"lowest_site": {"neighbours_Å": "Ta 2.05, Ta 2.08, Ru 2.11, Ta 2.27, Ru 2.35", "charge_e": -1.24, "cell's_moment_μB": {"with_the_guest": 0.0, "glass_alone": 0.0}, "wavenumbers_per_cm": "167, 404, 547", "partial_volume_Å³": 4.4, "estimated_change_at_a_relaxed_volume_eV": -0.05, "host's_largest_move_Å": "Ta 0.71", "without_the_guest": "the glass relaxes to another state, at +0.07 eV on the searches' settings", "atoms_near": "Ta -1.18 1.65 0.32; Ta -0.28 -0.65 -1.96; Ru 1.60 -1.38 0.00; Ta -0.21 -1.02 2.01; Ru 1.70 1.50 0.65; Ru -1.27 -2.41 0.17; Ru -0.35 1.34 2.87; Ru -2.68 0.67 -1.83; Ru -3.26 -0.58 0.46"}, "highest_saddle": {"neighbours_Å": "Ta 2.00, Ru 2.03, Ru 2.07, Ta 2.55", "charge_e": -1.14, "cell's_moment_μB": {"with_the_guest": 0.0, "glass_alone": 0.0}, "wavenumbers_per_cm": "265i, 469, 561", "partial_volume_Å³": 7.5, "estimated_change_at_a_relaxed_volume_eV": -0.09, "host's_largest_move_Å": "Ta 0.35", "without_the_guest": "the glass relaxes back", "atoms_near": "Ta -1.61 -0.51 1.07; Ru 0.92 -1.79 0.25; Ru -0.15 1.45 -1.47; Ru 1.84 -0.13 -1.71; Ta -1.15 -1.04 -2.03; Ru -0.64 2.30 0.94; Ru 0.52 -0.53 2.86; Ru -2.73 0.91 -0.78; Ta 2.10 1.84 1.07; Ru -1.72 -2.85 0.29"}, "total_energies_over_the_lowest_site's_on_the_searches'_settings_eV": {"an_even_sample_of_the_places": [["2 Ru, 3 Ta", 0.93], ["2 Ru, 2 Ta", 1.34], ["3 Ru, 2 Ta", 1.9], ["2 Ru, 2 Ta", 1.57], ["2 Ru, 3 Ta", 1.78], ["3 Ru, 2 Ta", 1.82], ["2 Ru, 2 Ta", 2.44], ["3 Ru, 1 Ta", 2.49], ["3 Ru, 2 Ta", 2.52], ["4 Ru, 1 Ta", 3.04]], "one_period_of_the_chain": [{"from": "3 Ru, 2 Ta", "site_eV": 0.7, "jump_Å": 2.1, "through": "2 Ru, 2 Ta", "converged_saddle_eV": 2.05}, {"from": "3 Ru, 2 Ta", "site_eV": 1.43, "jump_Å": 0.8, "through": "2 Ru, 2 Ta", "top_eV": 1.6}, {"from": "2 Ru, 2 Ta", "site_eV": 1.57, "jump_Å": 1.5, "through": "1 Ru, 2 Ta", "top_eV": 1.83}, {"from": "2 Ru, 3 Ta", "site_eV": 1.09, "jump_Å": 2.3, "through": "2 Ta", "top_eV": 2.01}, {"from": "2 Ru, 3 Ta", "site_eV": 0.93, "jump_Å": 2.1, "through": "1 Ru, 2 Ta", "top_eV": 1.45}, {"from": "2 Ru, 2 Ta", "site_eV": 1.02, "jump_Å": 0.5, "through": "2 Ru, 3 Ta", "top_eV": 1.4}, {"from": "2 Ru, 3 Ta", "site_eV": 1.35, "jump_Å": 0.5, "through": "2 Ru, 2 Ta", "top_eV": 1.41}, {"from": "2 Ru, 2 Ta", "site_eV": 1.42, "jump_Å": 1.3, "through": "4 Ru, 1 Ta", "rough_path's_top_eV": 1.41}, {"from": "4 Ru, 1 Ta", "site_eV": 1.41, "jump_Å": 1.3, "through": "4 Ru, 2 Ta", "top_eV": 1.93}, {"from": "3 Ru, 1 Ta", "site_eV": 1.71, "jump_Å": 0.2, "through": "3 Ru, 1 Ta", "top_eV": 1.75}, {"from": "3 Ru, 1 Ta", "site_eV": 1.74, "jump_Å": 1.1, "through": "4 Ru, 1 Ta", "top_eV": 1.86}, {"from": "2 Ru, 2 Ta", "site_eV": 0.8, "jump_Å": 1.6, "through": "1 Ru, 2 Ta", "top_eV": 1.25}, {"from": "1 Ru, 3 Ta", "site_eV": 0.86, "jump_Å": 1.1, "through": "1 Ru, 2 Ta", "top_eV": 1.25}, {"from": "2 Ru, 2 Ta", "site_eV": 1.26, "jump_Å": 0.8, "saddle": "none on the potential"}, {"from": "3 Ru, 1 Ta", "site_eV": 1.97, "jump_Å": 2.4, "through": "3 Ru, 2 Ta", "rough_path's_top_eV": 1.81}, {"from": "3 Ru, 1 Ta", "site_eV": 1.64, "jump_Å": 1.5, "through": "2 Ru, 1 Ta", "converged_saddle_eV": 2.01}, {"from": "3 Ru, 2 Ta", "site_eV": 1.63, "jump_Å": 2.7, "through": "2 Ru, 2 Ta", "rough_path's_top_eV": 1.87}, {"from": "2 Ru, 2 Ta", "site_eV": 0.64, "jump_Å": 1.6, "through": "2 Ru, 2 Ta", "top_eV": 1.16}]}}}}, "doubts": ["Some of these results are doubtful; see the notes after them."], "notes_on_the_results": {"doubts": ["In cell 1, some or all of the glass's moves at the lowest site lead, without the guest, to a state 0.10 eV lower in r²SCAN. That energy counts from the lower glass, and the values that rest on it are unsure by as much.", "In cell 1, at the lowest site one of the host's Ru atoms has moved 3.2 Å, to another place. The search can miss lower sites of that sort, and the way to this one wasn't calculated.", "In cell 2, at the lowest site one of the host's Ru atoms has moved 1.7 Å, to another place. The search can miss lower sites of that sort, and the way to this one wasn't calculated."]}, "run_times": ["r²SCAN relaxation of the glass alone, in VASP, 3 runs (100 atoms): 541 to 643 s each on 16 vCPUs (AMD EPYC, Intel Xeon).", "a map of the guest's sites and hops on the learned potential PET-MAD-S 1.6, 3 runs (101 atoms): 3,444 to 4,728 s each on 32 vCPUs (AMD EPYC, Intel Xeon).", "r²SCAN single points, relaxations and vibrations at the guest's sites, in VASP, 6 runs (101 atoms): 593 to 3,615 s each on 32 vCPUs (AMD EPYC, Intel Xeon).", "final r²SCAN single point without spin, in VASP, 11 runs (100 to 101 atoms): 1,182 to 2,197 s each on 32 vCPUs (AMD EPYC, Intel Xeon).", "final r²SCAN single point with spin, in VASP, 3 runs (100 atoms): 3,068 to 3,513 s each on 32 vCPUs (AMD EPYC, Intel Xeon).", "r²SCAN single points with and without spin, in VASP, 8 runs (100 to 101 atoms): 551 to 1,042 s each on 16 vCPUs (AMD EPYC, Intel Xeon).", "final PBEsol single point without spin, in VASP, 11 runs (100 to 101 atoms): 447 to 728 s each on 32 vCPUs (AMD EPYC, Intel Xeon).", "final RPBE single point without spin, in VASP, 11 runs (100 to 101 atoms): 622 to 1,113 s each on 32 vCPUs (AMD EPYC, Intel Xeon).", "r²SCAN relaxation of the glass with its guest taken out, in VASP, 10 runs (100 atoms): 742 to 1,276 s each on 16 vCPUs (AMD EPYC, Intel Xeon).", "r²SCAN single points, saddles and vibrations along the guest's chains of hops, in VASP, 3 runs (101 atoms): 8,650 to 21,902 s each on 32 vCPUs (AMD EPYC, Intel Xeon).", "the guest in the host's atoms' places, on the learned potential PET-MAD-S 1.6, 3 runs (101 atoms): 767 to 1,392 s each on 32 vCPUs (AMD EPYC, Intel Xeon).", "r²SCAN single points of the guest's gas or crystal, in VASP (2 atoms): 526 s on 16 vCPUs (AMD EPYC).", "PBEsol single points of the guest's gas or crystal, in VASP (2 atoms): 488 s on 16 vCPUs (AMD EPYC).", "RPBE single points of the guest's gas or crystal, in VASP (2 atoms): 416 s on 16 vCPUs (AMD EPYC)."]}